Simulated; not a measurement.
{"material": "amorphous Si₆₇N₂₃H₁₀ at 2.348 g/cm³", "nominal_atomic_percent": {"H": 10.0, "N": 23.0, "Si": 67.0}, "how_its_cells_were_made": "Learned potentials (NEPs) cooled 6 melts of about 109 atoms (starting temperature 3100 to 3500 K) at 6.8 to 29 K/ps, at the stated density. Of several coolings of each, the amorphous one of lowest energy was annealed by the learned potential PET-MAD. The amorphous ones were 6 from NEP89. VASP, in r²SCAN+rVV10 without spin, then relaxed each glass's atoms at 0 K. Springs hindered gas molecules from forming while it was hot. The density is an input. So fast a quench leaves far more dangling bonds than a real film has, and the composition may really crystallise or unmix.", "cell": "Number 5 of 6. One cell's values scatter about the glass's.", "atoms_in_the_cell": {"H": 11, "N": 25, "Si": 73}, "structure": {"method": "A learned potential's quench, last relaxed in r²SCAN+rVV10 by our DFT code.", "cubic_cell_side_angstrom": 11.948, "positions_angstrom": {"H": [[4.24, 9.1, 10.32], [1.72, 8.97, 7.08], [2.76, 10.56, 10.75], [6.13, 9.09, 1.94], [7.86, 11.68, 5.41], [6.07, 1.29, 6.02], [4.1, 11.26, 4.41], [5.82, 10.41, 9.55], [0.1, 9.71, 5.7], [5.06, 11.65, 11.78], [3.31, 7.23, 6.52]], "N": [[8.44, 8.2, 2.55], [10.59, 6.48, 2.72], [1.13, 7.15, 1.83], [10.16, 9.93, 10.49], [7.74, 1.19, 1.13], [3.07, 4.4, 7.72], [11.73, 6.4, 11.07], [9.73, 0.63, 3.57], [9.18, 3.43, 2.75], [10.54, 9.72, 3.54], [9.88, 11.13, 1.21], [0.93, 4.53, 2.78], [2.29, 4.76, 10.47], [2.37, 0.54, 1.34], [0.66, 10.55, 9.12], [1.74, 6.86, 8.64], [0.27, 11.91, 2.51], [11.26, 8.14, 8.76], [0.38, 10.84, 11.87], [7.64, 10.93, 2.92], [4.33, 1.96, 4.23], [7.24, 1.71, 3.82], [10.93, 8.6, 0.96], [5.07, 0.7, 0.1], [1.13, 8.44, 11.0]], "Si": [[3.29, 8.51, 4.28], [2.55, 0.93, 6.83], [1.36, 10.11, 10.68], [5.67, 2.45, 8.61], [10.85, 1.04, 7.72], [10.23, 5.5, 10.91], [11.84, 2.42, 0.3], [10.23, 7.27, 5.74], [5.53, 4.44, 5.53], [0.31, 6.15, 3.01], [1.97, 5.17, 8.82], [0.5, 7.38, 9.76], [6.64, 1.4, 11.67], [7.84, 2.2, 7.99], [6.3, 6.35, 4.51], [9.79, 3.26, 11.31], [3.61, 3.55, 4.6], [8.49, 6.86, 11.43], [5.37, 8.6, 11.16], [11.01, 9.84, 8.96], [0.28, 7.6, 0.36], [4.18, 0.71, 8.48], [7.79, 8.22, 8.36], [8.08, 0.22, 4.03], [8.15, 11.44, 1.32], [2.49, 1.28, 10.04], [7.15, 10.2, 11.54], [5.85, 6.09, 2.19], [7.13, 9.28, 3.02], [6.13, 3.95, 1.4], [9.95, 7.28, 7.98], [5.95, 2.18, 4.85], [10.64, 11.32, 2.78], [1.89, 7.51, 6.99], [8.7, 8.96, 10.45], [11.95, 3.99, 8.55], [8.77, 4.05, 6.84], [2.37, 3.27, 6.53], [1.69, 0.91, 2.95], [10.61, 9.52, 5.28], [5.66, 8.57, 7.24], [3.31, 0.58, 4.61], [9.91, 5.09, 8.64], [7.65, 11.79, 7.79], [0.33, 4.16, 6.24], [9.23, 5.24, 2.96], [10.16, 8.29, 2.5], [5.64, 4.95, 9.87], [7.14, 3.64, 11.23], [2.7, 4.66, 2.77], [2.83, 7.08, 2.36], [9.8, 10.89, 7.17], [3.88, 3.49, 1.06], [4.33, 7.03, 0.64], [8.52, 5.76, 5.14], [10.76, 10.13, 0.13], [5.56, 10.75, 8.11], [0.44, 6.41, 5.43], [0.39, 2.89, 2.58], [10.28, 2.33, 3.66], [7.69, 2.51, 2.32], [0.71, 0.27, 0.82], [6.68, 7.0, 10.0], [7.95, 6.72, 1.7], [9.49, 1.69, 9.58], [3.46, 1.32, 0.27], [4.81, 4.4, 7.75], [0.97, 0.22, 8.52], [7.78, 0.13, 10.1], [5.68, 8.56, 4.87], [10.52, 2.72, 5.97], [1.3, 3.28, 10.43], [3.78, 5.05, 11.31]]}}, "density": {"method": "It's an input.", "g_per_cm3": 2.35}, "pressure": {"method": "The static pressure at that density, in r²SCAN+rVV10 by our DFT code.", "known_error": "It was within 1.5 GPa of VASP's in 19 films. It depends on the quench, and isn't a prediction of a deposited film's stress.", "gpa": 0.1}, "thermal_conductivity": {"method": "Calculated by the harmonic theory of Allen and Feldman, in r²SCAN+rVV10 without spin, by our plane-wave PAW DFT code. That relaxed the cell's atoms again at its volume, to 0.003 eV/Å, and found its force constants by perturbation theory, at 500 eV and the k-point (¼, ¼, ¼). They were interpolated to 4×4×4 wavevectors. The long-ranged forces of the Born charges are left out in this cell, where the filled and empty levels at that k-point, which may be a defect's, lie within 0.5 eV, and the levels there are smeared by 0.05 eV. A mode's diffusivity sums its couplings to the others by the heat flux, and we gave that sum's delta function a Gaussian's standard deviation of 1.3 meV, which is four spacings of the lower half of the modes. The modes have Bose–Einstein statistics, and the structure is frozen at every temperature. Anharmonicity, the long free paths of sound waves, any electrons' heat and a film's interfaces are left out.", "known_error": "It failed its check, and can read far too low. For 17 films of silicon nitride, silicon and carbon at room temperature, it gave a median 0.7 of the measured value, and 0.4 to 1.0 for eight in ten. It told them apart no better than one constant does. Hydrogenated silicon came out at a third of the measured value, and a bulk diamond-like carbon at under a tenth. Three carbon films read 0.8 to 1.5 at room temperature, and 0.4 to 0.9 at 100 K.", "cautions": ["Some of these results are doubtful; see the notes after them."], "at_300_k_w_per_m_k": 0.698, "along_x_y_and_z_at_300_k_w_per_m_k": [0.687, 0.735, 0.672], "by_temperature_w_per_m_k": {"100 K": 0.375, "150 K": 0.517, "200 K": 0.606, "250 K": 0.661, "300 K": 0.698, "400 K": 0.74, "500 K": 0.763, "600 K": 0.776}, "notes_on_the_results": {"cautions": ["In this cell, halving or doubling the Gaussian changes the value at 100 K by 13%."]}}, "run_times": ["r²SCAN+rVV10 relaxation, perturbation theory and Allen–Feldman sums in our DFT code (109 atoms): 797 s on 16 vCPUs (AMD EPYC)."]}